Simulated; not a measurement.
{"formula": "CoNi15Zn4", "space_group": "P4/mmm", "property": "orbital make-up of the electronic states", "method": {"name": "r²SCAN, with Löwdin's projections of the states", "program": "our DFT code", "known_error": "In our tests on 61 crystals, our DFT code and VASP agreed within 0.05 eV on a centre and 1 point on a share nine times in ten, but another choice of orbitals often changes a share by 10 to 60% of itself, and typically moves a centre by 0.1 eV, or by 0.3 for an early metal's d and 0.7 for a metal's p."}, "notes": ["Our DFT code projects the states on free atoms' orbitals, made orthogonal by Löwdin's method, and our own script averages over energy, so counts and shares are approximate.", "A shell's centre is the mean energy of the middle 80% of its filled states, over all its element's atoms, and its marks are the means around their 10% and 90% points. Its count includes its share of the bonds, so a formally empty shell has one too.", "In our tests against measurement (in arXiv:1505.05245 and arXiv:2007.11150), r²SCAN put the d states of Zn and Cd 1.6 to 3.2 eV too high.", "Energies are from the Fermi level, and states are counted down to −12 eV, or −17 for Zn 3d. A shell may have gaps between its marks, so its centre is a mean and needn't be a level. Weight in a distant band can pull a mark far out, and the centre too.", "Densities of states are of both spins, and are converged to about 5%, except beside narrow peaks and in dips. Those at the Fermi level are averaged over about 0.1 eV, so beside a steep edge they take in its tail.", "The rest of the states lies in shells that aren't named, such as most elements' outer s, or in no orbital, as between the atoms. Most metals' empty p shells aren't projected on, so their neighbours' counts and shares take in part of that weight.", "The remaining notes are on the crystal's structure and ground state.", "r²SCAN puts the magnetic metals Cr, Fe and Co too low in energy beside many of their compounds, so one that has been made can seem unstable, most of all where that element is among its competing phases.", "r²SCAN can give a metal moments that are too large, or that the real one lacks, and can choose the wrong order."], "structure": {"cell": {"a": 3.52, "c": 17.643}, "sites": [["Co", "1a", 0, 0, 0], ["Ni", "1c", 0.5, 0.5, 0], ["Ni", "2e", 0, 0.5, 0.5], ["Ni", "2h", 0.5, 0.5, 0.1981], ["Ni", "2h", 0.5, 0.5, 0.3995], ["Ni", "4i", 0, 0.5, 0.0964], ["Ni", "4i", 0, 0.5, 0.2988], ["Zn", "2g", 0, 0, 0.1988], ["Zn", "2g", 0, 0, 0.3995]], "relaxed_in": "r²SCAN", "starting_structure": "a calculated one from the Alexandria database"}, "values": {"filled_shells": {"Co 3d": {"electrons_per_atom": 7.7, "centre_eV": -3.34, "lower_mark_eV": -5.1, "upper_mark_eV": -1.1}, "Ni 3d": {"electrons_per_atom": 8.9, "centre_eV": -2.01, "lower_mark_eV": -3.9, "upper_mark_eV": -0.6}, "Zn 3d": {"electrons_per_atom": 10.0, "centre_eV": -7.29, "lower_mark_eV": -7.5, "upper_mark_eV": -6.5}}, "states_at_the_fermi_level_per_eV_per_atom": 0.65, "mean_states_per_eV_per_atom_in_ranges_from_the_fermi_level": {"−1.5 to 0 eV": 1.88, "−0.3 to 0 eV": 0.75, "0 to 0.3 eV": 0.75, "0 to 1.5 eV": 0.53}, "shares_at_the_fermi_level_percent": {"Ni 3d": 73, "Co 3d": 8, "Zn 3d": 1, "the rest": 19}, "states_at_the_fermi_level_per_eV_per_atom_of_its_element": {"Co 3d": 0.99, "Ni 3d": 0.63, "Zn 3d": 0.021}}, "ground_state": {"method": "r²SCAN", "program": "our DFT code", "energy_above_hull_meV_per_atom": 16, "magnetic_order": "ferromagnetic"}, "notes_on_the_results": {"notes": ["Within 1.5 eV of the Fermi level the density of states, per eV and atom and averaged over about 0.1 eV, is highest (2.82) at −1.30 eV. Within 1.5 eV of the Fermi level it is lowest (0.25) at +1.35 eV."]}, "run_times": {"this_property": ["Our DFT code, r²SCAN single point with density of states (20 atoms, 300 k-points, 1,444-point k-mesh for the density of states, spin-polarised): 4.4 min on 16 vCPUs (Intel Xeon)."]}}